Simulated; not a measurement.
{"title": "A matched pair for the selective deposition of HfO₂: Hf(NMe₂)₄, with aniline as the inhibitor, on NH-covered TiN and on HfO₂", "precursor": "Hf(NMe₂)₄ [tetrakis(dimethylamido)hafnium]", "inhibitor": "aniline", "co-reactant": "H₂O [water]", "series": ["Selective deposition: Hf(NMe₂)₄ [tetrakis(dimethylamido)hafnium], after aniline, on two surfaces. The first is each member in turn, and the second is amorphous HfO₂ with 6.7 OH per nm²"], "method": "Plane-wave PAW DFT, on periodic slabs. Learned potentials quenched any glass and proposed the poses and paths, and r²SCAN+rVV10 refined the lowest, so it gives the structures, bond lengths and charges. The other functionals' energies are single points on those structures, with hybrids only where the slab has a gap. A lower pose or path may exist, and only a few sorts of first reaction were searched. On a layer those were up to three sorts at what is left of the surface, and one attack on the inhibitor.", "known_errors": "Such calculations failed our test of whether they predict a measured selectivity. A kinetic rule, which we fixed beforehand, turned their energies into a call of growth on one surface, on the other, or with no selectivity. It was right for 22 of 50 published cases (44%), where always saying “no selectivity” is right for 25. Of the 25 selective cases it got 6 and had 3 backwards, and it called 9 of the other 25 selective. Where all the functionals agreed it was right for 19 of 38. On 24 further cases it got 11, as does that same guess. This tests the slabs, the energies and that rule together, and says nothing of any one energy's accuracy. The simpler comparisons of rates that are given here weren't tested themselves, and neither they nor the methods' agreement should be read as a forecast of whether or where a film grows. Each surface is one small, ideal patch, which is taken to stay as it is. A rate is that of the most reactive site that was found, however scarce, so a face with few such sites can seem as reactive as one with many. Steps, grain boundaries, dirt, later reactions, the precursor's decomposition in the gas and the growth of nuclei are left out, so a ratio of first steps' rates isn't a film's selectivity. This method's transition states missed our check against measurements: r²SCAN+rVV10 put 18 of 19, mostly of small molecules on silicon and metals, lower against the gas than experiments do, and was off by 0.38 eV on average (76% of their mean size, or 3.7 decades in a rate at 250 °C), and rev-vdW-DF2 by 0.30 eV (59%). A second check judged r²SCAN+rVV10's mean errors by pass marks that we fixed beforehand. Its measurements are mostly of small molecules, and its desorptions mostly of weakly bound ones, near 200 K. The 55 free-energy barriers to desorption from metals were 22% off, mostly too high, which passes, but is no better than guessing one value for all (rev-vdW-DF2 was 30% off, mostly too low, and misses). Without Au and Ag r²SCAN+rVV10's error is 32%, which would miss. The 31 on bare oxides and graphite were 18% off, which passes (rev-vdW-DF2 was 29% off, and misses). The 20 prefactors of desorption were 1.5 decades off, mostly too high, which only just passes, but is no better than guessing one value for all. The 16 free-energy barriers to a first reaction on metals were 26% off, mostly too low, which misses (rev-vdW-DF2 was 26% off, mostly too low, and misses). The 14 free-energy barriers to a layer's decomposition on metals were 51% off, mostly too high, which misses, and is no better than guessing one value for all (rev-vdW-DF2 was 50% off, and misses). The worst was four times too high, in a perfect layer that left its fragments no free site, and 3 more layers gave no value. The 10 chances that a precursor reacts at a collision were 4.2 decades off, too high in 8, which misses, and is no better than guessing one value for all (rev-vdW-DF2 was 4.0 decades off, too high in 8, and misses). About half of those references are our estimates from the dose that saturates a face, whereas the calculation is for its best site. The 12 chances that H₂ or CH₄ reacts at a collision with a metal were 1.6 decades off, too high in 12, which passes (rev-vdW-DF2 was 1.0 decades off, too high in 10, and passes). The 43 full layers' densities were 27% off, which misses. On metals the outcome was right for 42 of 43 molecules that react on heating, and 18 of 27 that leave whole, which misses. Another 5 of its slowest cases hadn't ended. No rate was checked for a precursor of Mo, Ru or Hf, on a native oxide, or for any precursor on a layer.", "definitions": "Energies are electronic ones, in eV, with no zero-point term. A binding energy, a top and a reaction energy count from the surface and the molecule apart, and are negative where they lie lower. A reaction's top is its highest saddle, or what stands in for one, and its products may lie higher still. Its barrier is that top above the whole molecule's bound state, as it's given. No barrier was searched between that state and the gas or a path's start, so the desorption barrier is taken as the binding's size. A reaction's values are those of the site where its path was followed, and its product may lie lower at another. A table of the fastest reaction's rates takes each method's own fastest at each temperature. But on a layer each reaction's way in from the gas was followed too, and gives the top where it's the harder step. A layer's loss counts from the intact layer, with any co-reactant apart. It's that of one of the better-held molecules, so a weaker one may go sooner, and the last ones later. A method that has no value for it is given r²SCAN+rVV10's in the fates. Those and the uptakes are a freshly dosed layer's, before any co-reactant. A star marks what is bound to the surface, and ·H a molecule or ligand that has taken up a hydrogen.", "rates": {"about": "Rates are by transition-state theory, from each named method's energies on r²SCAN+rVV10's structures, with a value for each temperature. The spread is the range of the methods' logarithms. rev-vdW-DF2 and optB88-vdW are close kin, so their agreement shows little. Gases are ideal, with their translation, rigid rotation, symmetry number and spin. Calculated vibrations are r²SCAN+rVV10's harmonic ones, of the whole molecule and of the surface's light atoms that it engages. A small imaginary one counts as real, and any under 50 cm⁻¹ is raised to that. Estimated vibrations come from a rule of ours, which turns a gas's rigid motions into soft vibrations and is fitted to calculated ones, so their prefactors are only typical ones. On 919 calculated states, most of them outside that fit, it misses the free energy's thermal part by 12% on average (about 13-fold in a rate at 280 °C), and by far more with bulky ligands, so it's shifted to match a like calculated state where there is one. For a bulky precursor that is bonded or reacting on an insulator's layer, that shift instead comes from fits of ours to how tightly its structure is held, made on about 4,000 calculated states. With each face left out in turn, they miss those states' thermal part by 5% on average (about threefold in a rate at 250 °C). They're less sure in the most crowded states, and at a top that is no saddle. Every site is taken to cover 0.2 nm², to match the calculated one, to ignore its neighbours and to trap each molecule that strikes it while it's empty. Desorption follows from that by detailed balance. “At once” marks a constant over kT/h, about 10¹³ s⁻¹, where this theory fails and no spread is given. A reaction's rate is how fast an unreacted site is converted for good, if that were its only reaction. A product can fall back until its by-product leaves, or until a further step uses it up, which is assumed to take a second. Only the time that a site spends unreacted is counted, so a rate can exceed that step's. A layer's group that leaves as a molecule counts as lost only once it's in the gas. The rate includes the wait for a molecule, so it can't exceed the collisions, and methods that all reach that limit may still differ on the barrier. Tunnelling, other conformers and a weakly bound molecule's free gliding are left out, so the spread isn't the whole error. These are single steps on an ideal face, and not rates of growth.", "celsius": [150, 250, 350], "pressures_Pa": {"precursor": 10, "inhibitor": 100, "co-reactant": 100}}, "surfaces": {"NH-covered TiN": {"is": "TiN(111), with a full layer of NH in the places of the next N", "note": "The full, ordered layer is an idealised ending.", "work_function_eV": {"r²SCAN+rVV10": 2.49}}, "HfO₂": {"is": "amorphous HfO₂ with 6.7 OH per nm²", "note": "This is one patch of 1.2 nm² of one glass, whose sites differ from each other and from other patches'.", "slab's_band_edges_from_the_vacuum_eV": {"r²SCAN+rVV10": {"highest_filled": -5.69, "lowest_empty": -1.4}, "HSE06-D3(BJ)": {"highest_filled": -6.39, "lowest_empty": -1.07}}}}, "precursor_on_the_clean_surfaces": {"NH-covered TiN": {"cell": "0.93 nm², 120 atoms before the gas, 3×3 k-points and 540 eV", "whole_molecule": {"held_by": "no bond or hydrogen bond, going by distances", "shortest_distances_Å": {"its N to the face's H": 2.44}, "bader_charge_of_the_bound_molecule_e": 0.01, "binding_energy_eV": {"r²SCAN+rVV10": -0.94, "rev-vdW-DF2": -0.78, "optB88-vdW": -1.11, "spread": "0.33 eV (35%)"}, "vibrations": "calculated", "desorption": {"log10_rate_constant_per_second": {"r²SCAN+rVV10": [9.7, 11.6, 12.9], "rev-vdW-DF2": [11.6, "at once", "at once"], "optB88-vdW": [7.7, 10.0, 11.5], "spread": [3.9, null, null]}}}, "fastest_reaction_by_r²SCAN+rVV10_at_250_C": {"equation": "N–H* + Hf(NMe₂)₄ → N–Hf(NMe₂)₃* + HNMe₂", "doubts": ["Some of these results are doubtful; see the notes after them."], "sort": "exchange of its NMe₂ with the face's N–H", "lengths_at_its_top_Å": {"N–H, parting": 1.28, "H–N, forming": 1.27, "Hf–N, forming": 2.4}, "the_same_with_the_product_settled_to_a_lower_form_which_the_rates_do_not_use_eV": {"rev-vdW-DF2": -1.23, "optB88-vdW": -1.43}, "desorption_barrier_of_the_by_product_eV": "The products lie under 0.1 eV higher apart than where the path ended, which may be a strained state.", "vibrations": "calculated", "notes_on_the_results": {"doubts": ["A neighbouring proton served, and at the path's end its group hasn't got the reacting group's own in return.", "On its path the molecule comes near its periodic image, so the values include that contact."]}}}, "HfO₂": {"cell": "1.19 nm², 105 atoms before the gas, 1×1 k-points and 540 eV", "doubts": ["Some of these results are doubtful; see the notes after them."], "whole_molecule": {"held_by": "1 bond between its Hf and the face's O, 1 bond between its N and the face's Hf and 1 hydrogen bond between its N and the face's H", "shortest_distances_Å": {"its Hf to the face's O": 2.13, "its N to the face's Hf": 2.33, "its N to the face's H": 1.88}, "its_most_stretched_bond": "Hf–N, by 11%", "bader_charge_of_the_bound_molecule_e": 0.07, "binding_energy_eV": {"r²SCAN+rVV10": -2.19, "rev-vdW-DF2": -1.83, "optB88-vdW": -2.14, "HSE06-D3(BJ)": -2.18, "ωB97M-V": -2.24, "spread": "0.41 eV (19%)"}, "vibrations": "calculated", "desorption": {"log10_rate_constant_per_second": {"r²SCAN+rVV10": [-2.5, 2.2, 5.5], "rev-vdW-DF2": [5.7, 8.3], "optB88-vdW": [-1.9, 2.7, 5.9], "HSE06-D3(BJ)": [-2.4, 2.3, 5.5], "ωB97M-V": [-3.2, 5.0]}}}, "fastest_reaction_by_r²SCAN+rVV10_at_250_C": {"equation": "O–H* + Hf(NMe₂)₄ → O–Hf(NMe₂)₃* + HNMe₂", "doubts": ["Some of these results are doubtful; see the notes after them."], "sort": "exchange of its NMe₂ with the face's O–H", "lengths_at_its_top_Å": {"O–H, parting": 1.1, "Hf–O, forming": 2.56}, "desorption_barrier_of_the_by_product_eV": {"r²SCAN+rVV10": 1.08, "rev-vdW-DF2": 0.94, "optB88-vdW": 1.08, "HSE06-D3(BJ)": 0.92, "ωB97M-V": 1.17, "spread": "0.25 eV (23%)"}, "vibrations": "calculated and estimated", "notes_on_the_results": {"doubts": ["Another proposed path, which might be lower, came to nothing in DFT."]}}, "other_reactions": [{"equation": "Hf(NMe₂)₄ → HfC₈H₂₄N₄(H)*, with what it took from the face in brackets", "no_result": "DFT followed it, but its top, its product or its rate was unsound, so its values are left out. As calculated it wasn't clearly faster than those that are given, though it might be."}, {"equation": "Hf(NMe₂)₄ → Hf(NMe₂)₃* + NMe₂*", "no_result": "DFT followed it, but its top, its product or its rate was unsound, so its values are left out. As calculated it wasn't clearly faster than those that are given, though it might be."}], "notes_on_the_results": {"doubts": ["The face has rearranged under the bound molecule, in that 1 of its Hf–O bonds parted. The binding includes that, and no barrier to it was searched for."]}}}, "inhibitor_on_the_clean_surfaces": {"NH-covered TiN": {"cell": "0.93 nm², 120 atoms before the gas, 3×3 k-points and 540 eV", "whole_molecule": {"held_by": "no bond or hydrogen bond, going by distances", "shortest_distances_Å": {"its C to the face's H": 2.58}, "bader_charge_of_the_bound_molecule_e": 0.01, "binding_energy_eV": {"r²SCAN+rVV10": -0.6, "rev-vdW-DF2": -0.5, "optB88-vdW": -0.66, "spread": "0.16 eV (27%)"}, "vibrations": "calculated", "desorption": {"log10_prefactor_per_second_at_250_C": 16.4, "log10_rate_constant_per_second": {"r²SCAN+rVV10": [10.5, 11.7, 12.4], "rev-vdW-DF2": [11.8, 12.7, "at once"], "optB88-vdW": [9.8, 11.1, 11.9], "spread": [2.0, 1.6, null]}}}, "reactions": "None was found, of the sorts that are searched."}, "HfO₂": {"cell": "1.19 nm², 105 atoms before the gas, 1×1 k-points and 540 eV", "whole_molecule": {"held_by": "1 bond between its N and the face's Hf and 1 hydrogen bond between its H and the face's O", "shortest_distances_Å": {"its N to the face's Hf": 2.45, "its H to the face's O": 1.93}, "bader_charge_of_the_bound_molecule_e": 0.05, "binding_energy_eV": {"r²SCAN+rVV10": -1.4, "rev-vdW-DF2": -1.18, "optB88-vdW": -1.42, "HSE06-D3(BJ)": -1.54}, "vibrations": "calculated", "desorption": {"log10_prefactor_per_second_at_250_C": 18.3, "log10_rate_constant_per_second": {"r²SCAN+rVV10": [3.1, 6.0, 8.0], "rev-vdW-DF2": [5.7, 8.1, 9.7], "optB88-vdW": [2.8, 5.8, 7.8], "HSE06-D3(BJ)": [1.4, 4.7, 6.9], "ωB97M-V": [1.9, 5.1, 7.2], "spread": [3.4, 2.8]}}}, "fastest_reaction_by_r²SCAN+rVV10_at_250_C": {"equation": "OH* + aniline → NHPh* + H₂O", "sort": "condensation of its N–H with the face's O–H group", "lengths_at_its_top_Å": {"N–H, parting": 1.44, "H–O, forming": 1.11, "Hf–N, forming": 2.28}, "reaction_energy_with_the_by_product_in_the_gas_eV": {"r²SCAN+rVV10": 0.28, "rev-vdW-DF2": 0.39, "optB88-vdW": 0.29, "HSE06-D3(BJ)": 0.1, "ωB97M-V": 0.25, "spread": "0.29 eV (104%)"}, "desorption_barrier_of_the_by_product_eV": {"r²SCAN+rVV10": 0.63, "rev-vdW-DF2": 0.58, "optB88-vdW": 0.65, "HSE06-D3(BJ)": 0.58, "ωB97M-V": 0.6, "spread": "0.07 eV (11%)"}, "vibrations": "calculated", "log10_prefactor_per_second_at_250_C": 13.2}, "other_reactions": [{"equation": "aniline → aniline*, which only swaps a proton with the face", "doubts": ["Some of these results are doubtful; see the notes after them."], "r²SCAN+rVV10": {"reaction_energy_eV": -1.37}, "notes_on_the_results": {"doubts": ["At 250 °C its product mostly falls back.", "Its saddle is very loose, or another motion's.", "Bonds other than its own changed too, and the energies include that.", "Its product is the whole molecule again, so its energy is no scission's, and its rate is only that of the swap."]}}]}}, "inhibitor_layers": {"NH-covered TiN": {"no_layer": "No layer was built, since by r²SCAN+rVV10 the whole molecule leaves within a second even at 100 °C, and no reaction that was found would leave a lasting product within an hour at 1 kPa and up to 400 °C."}, "HfO₂": {"form": "a layer of C₆H₆N from aniline, held by N–Hf bonds, in place of some of the face's OH (aniline + OH* → C₆H₆N* + H₂O)", "molecules_in_the_cell": 5, "molecules_per_nm2": 4.2, "height_Å": 4.2, "bonds_to_the_face": {"N–Hf": {"for_each_molecule": 1.6, "mean_Å": 2.26}}, "share_of_the_face_hidden_from_above": 0.95, "widest_opening_from_above_Å": 1.2, "widest_opening_with_one_missing_Å": 2.3, "face's_protons_left_in_the_cell": {"O–H": 3}, "energy_of_adding_the_first_eV": {"r²SCAN+rVV10": 0.23, "rev-vdW-DF2": 0.34, "optB88-vdW": 0.24, "HSE06-D3(BJ)": 0.04, "ωB97M-V": 0.19, "spread": "0.30 eV (130%)"}, "loss_by_heat": {"equation": "C₆H₆N* + H* → aniline", "doubts": ["Some of these results are doubtful; see the notes after them."], "reaction_energy_with_the_by_product_in_the_gas_eV": {"r²SCAN+rVV10": 1.11, "rev-vdW-DF2": 0.84, "optB88-vdW": 1.06, "HSE06-D3(BJ)": 1.26, "ωB97M-V": 1.13, "spread": "0.42 eV (38%)"}, "vibrations": "calculated and estimated", "log10_rate_per_molecule_per_second": {"r²SCAN+rVV10": [4.8, 6.9], "rev-vdW-DF2": [6.7, 8.0], "optB88-vdW": [0.9, 4.2, 6.4], "HSE06-D3(BJ)": [0.2, 3.6, 5.9], "ωB97M-V": [0.3, 3.7, 6.0]}, "notes_on_the_results": {"doubts": ["A stretch of its way has no located saddle, and a higher one may lie there.", "Its top has no imaginary vibration among the atoms that were moved, so it's very flat, or needs more of the face to move.", "The layer is crowded, in that its weakest molecule gains 0.5 eV less than a lone one in r²SCAN+rVV10. Any one molecule's loss can relieve that, so a fast loss may only thin the layer."]}}, "loss_by_H₂O": {"equation": "C₆H₆N* + H₂O → aniline + OH*", "doubts": ["Some of these results are doubtful; see the notes after them."], "reaction_energy_with_the_by_product_in_the_gas_eV": {"r²SCAN+rVV10": -0.2, "rev-vdW-DF2": -0.23, "optB88-vdW": -0.03, "HSE06-D3(BJ)": 0.04, "ωB97M-V": -0.04, "spread": "0.27 eV (135%)"}, "vibrations": "calculated", "log10_rate_per_molecule_per_second": {"r²SCAN+rVV10": [4.2, 4.4, 4.0], "rev-vdW-DF2": [3.8, 3.4, 3.1], "optB88-vdW": [4.4, 4.0, 3.7], "HSE06-D3(BJ)": [3.1, 2.9, 2.7], "ωB97M-V": [3.3, 3.4, 3.1]}, "notes_on_the_results": {"doubts": ["A stretch of its way has no located saddle, and a higher one may lie there.", "One of its bonds parts where no saddle was located, so its saddle is that of another stage.", "The layer is crowded, in that its weakest molecule gains 0.5 eV less than a lone one in r²SCAN+rVV10. Any one molecule's loss can relieve that, so a fast loss may only thin the layer."]}}, "notes_on_the_results": {"doubts": ["At 200 °C, with the inhibitor at 100 Pa and what it gives off at 0.1 Pa, this layer's free energy is about 1.2 eV a cell above that of the clean face, by r²SCAN+rVV10 and a lone molecule's thermal terms. So it would fill only with more of the inhibitor, or less of that gas."]}}}, "comparison": {"about": "These are calculated steps on ideal slabs, and no forecast of whether or where a film grows, even where the methods agree. A rule that we built on such steps called 22 of 50 published cases of selective deposition rightly (44%), where always saying “no selectivity” gets 25. What follows comes from the same states as the rates above. The precursor's uptake is how often an empty site gains it for at least a second. Where the bound molecule stays that long, every collision is assumed to count, less any that a calculated saddle before that state turns back. Otherwise it's the collisions times the chance of its likeliest reaction that leaves its central atom there. It has a range where a product can fall back or carry that atom off, or where the whole molecule, if it ignored its neighbours, would fill most sites but leaves within a second, as the further step that uses that state up takes a second or no time. Where r²SCAN+rVV10 has a by-product leave within that second, its calculated exit is the further step, and gives no range. By our own criterion the inhibitor stays where a lone molecule takes the layer's form within 100 s at 100 Pa, and then can't return to the gas within a second. A form that loses an H to a metal, or an acidic one to a bare metallic nitride's N or a metal's adsorbed O (whose hop to the metal is assumed), stays instead unless it's over 0.2 eV uphill in free energy, with that H adsorbed or gone as H₂ at 0.1 Pa, and always where we lack the H's energy. The layer is then taken to be complete, unless heat removes one of its molecules, or takes one over the top of a scission on a metal (other than a β hydrogen's), within a second, which may only thin it, and the precursor then has no rate. Nor has it where a form that wouldn't last crosses such a top, or loses one of two fragments other than H, sooner than it returns to the gas. Otherwise, where no form stays the surface is taken to be clean, though a few molecules may still break there, and where only another form does, whose layer wasn't calculated, the precursor has no rate. A layer is full by our own cut-off on what a further molecule gains, and a missing molecule's site is as it was before the inhibitor came. Further bonds, cross-links and reactions of a molecule's leftover ligands are left out, and only a few sorts of loss were searched. A form that has given off a by-product is assumed not to return, though on a hydroxylated oxide it might, by taking a neighbouring OH's proton.", "the_inhibitor's_fate": {"NH-covered TiN": {"r²SCAN+rVV10": ["doesn't stay", "doesn't stay", "doesn't stay"], "rev-vdW-DF2": ["doesn't stay", "doesn't stay", "doesn't stay"], "optB88-vdW": ["doesn't stay", "doesn't stay", "doesn't stay"]}, "HfO₂": {"r²SCAN+rVV10": ["thins or decomposes", "thins or decomposes", "thins or decomposes"], "rev-vdW-DF2": ["thins or decomposes", "thins or decomposes", "thins or decomposes"], "optB88-vdW": ["thins or decomposes", "thins or decomposes", "thins or decomposes"], "HSE06-D3(BJ)": ["thins or decomposes", "thins or decomposes", "thins or decomposes"], "ωB97M-V": ["reacts too slowly to stay", "thins or decomposes", "thins or decomposes"]}}, "log10_of_the_precursor's_uptake_on_NH-covered TiN_over_that_on_HfO₂": {"without the inhibitor": {"r²SCAN+rVV10": [-7.2, -7.5, -7.7], "rev-vdW-DF2": [-10.4, -10.1, -9.7], "optB88-vdW": [-6.5, -6.9, -7.2], "spread": [3.9, 3.2, 2.5]}}, "at_250_C": {"the inhibitor": "By r²SCAN+rVV10, on NH-covered TiN the inhibitor doesn't stay, and on HfO₂ it thins or decomposes. On HfO₂ heat removes a better-held molecule of the layer in very roughly 10^-5 s (C₆H₆N* + H* → aniline, +1.1 eV). What that leaves can differ from the calculated gap. On HfO₂ H₂O removes a better-held molecule of the layer in very roughly 10^-4 s (C₆H₆N* + H₂O → aniline + OH*, -0.2 eV). What that leaves can differ from the calculated gap.", "without the inhibitor": "By r²SCAN+rVV10, on NH-covered TiN the precursor is taken up by reacting (N–H* + Hf(NMe₂)₄ → N–Hf(NMe₂)₃* + HNMe₂), at about 10^-3 s⁻¹. On HfO₂ the precursor is taken up by reacting (O–H* + Hf(NMe₂)₄ → O–Hf(NMe₂)₃* + HNMe₂), at about 10^4 s⁻¹. Its calculated uptake is at least tenfold faster on HfO₂ by all 3 methods."}}, "run_times": {"about": "Measured hours of all the calculations that this pair draws on, most of which other records share. A card is a GPU.", "programs": ["dft", "dft", "PET-MAD-S 1.6.0", "simple-dftd3 1.7"], "r²SCAN+rVV10": {"core_hours": 1157.04}, "rev-vdW-DF2": {"core_hours": 52.4}, "optB88-vdW": {"core_hours": 65.03}, "HSE06-D3(BJ)": {"core_hours": 34.07, "card_hours": 0.3}, "ωB97M-V": {"core_hours": 98.83, "card_hours": 0.68}, "searches, and other runs": {"core_hours": 459.21, "card_hours": 0.3}}}